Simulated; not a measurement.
{"formula": "Ba3U2P2O5", "space_group": "I4/mmm", "property": "effective masses", "method": {"name": "r²SCAN without spin–orbit coupling or phonons, as the bare bands' conductivity masses, averaged over each edge's carriers at 300 K", "program": "The DFT code and BoltzTraP2 26.3.1", "known_error": "We have no test on magnets or on f bands, whose masses depend strongly on the functional."}, "notes": ["A carrier's mass is the harmonic mean over directions.", "The distance to the next band is the least at one k-point, among the states within 0.1 eV of the edge.", "The moments are held in their order, which a real crystal may have lost at 300 K. Another order, even of nearly the same energy, can halve or double a heavy mass.", "Values are capped at 50 mₑ. A heavier mass is only rough, and the interpolation's noise can make it far too light.", "In reality an actinide's 5f bands are much changed by spin–orbit coupling and by correlation, which are left out, so the figures for any edge that is made of them are only a rough guide.", "The remaining notes are on the crystal's structure and ground state.", "A partly filled 5f shell has several states in r²SCAN, and a calculation can end in one that is up to 0.1 eV per atom above the lowest, with another gap and another ranking of the magnetic orders.", "The ground state's moments on uranium are the spins alone, without the orbital moments that spin–orbit coupling brings. The real moments on uranium, and their order, may be quite different, or they may vanish.", "r²SCAN puts the filled 5f levels of uranium too high and the empty ones too low, so the real gap may be much wider than r²SCAN's, as it was by 1.5 to 2 eV in our tests of three dioxides.", "The ground state's two gaps alone don't show whether spin–orbit coupling has inverted the bands.", "With spin–orbit coupling a gap in r²SCAN is usually too narrow, unless the bands are inverted, so it needn't be nearer the real one than the gap without.", "r²SCAN can choose the wrong magnetic order, or give one to a crystal that really has none."], "caution": "Some of these results are doubtful; see the notes after them.", "structure": {"cell": {"a": 4.45, "c": 25.65}, "sites": [["Ba", "2a", 0, 0, 0], ["Ba", "4e", 0, 0, 0.1846], ["U", "4e", 0, 0, 0.4158], ["P", "4e", 0, 0, 0.3136], ["O", "2b", 0, 0, 0.5], ["O", "8g", 0, 0.5, 0.0768]], "relaxed_in": "r²SCAN", "starting_structure": "a calculated one from the Alexandria database"}, "values": {"electron_mass_mₑ": 3.0, "electron_masses_by_direction_mₑ": {"in the ab plane": 2.2, "along c": 9.7}, "electron_density_of_states_mass_mₑ": 3.7, "effective_density_of_conduction_states_at_300_K_per_cm3": 1.8e+20, "distance_to_the_next_conduction_band_of_its_spin_eV": 0.0, "hole_mass_mₑ": 0.7, "hole_masses_by_direction_mₑ": {"in the ab plane": 0.47, "along c": "over 50"}, "hole_density_of_states_mass_mₑ": 2.7, "effective_density_of_valence_states_at_300_K_per_cm3": 1.1e+20, "distance_to_the_next_valence_band_of_its_spin_eV": 0.0}, "ground_state": {"method": "r²SCAN", "program": "dft", "energy_above_hull_meV_per_atom": 38, "magnetic_order": "antiferromagnetic"}, "notes_on_the_results": {"notes": ["Spin–orbit coupling, which is left out, takes much of r²SCAN's gap, so the real masses may be far from these, and even several times lighter.", "Holes: 0.47 mₑ in the ab plane and 120 along c, with a harmonic mean of 0.70. Their density-of-states mass, with all bands and valleys, is 2.70 mₑ. Two bands of one spin meet at the edge, to within 5 meV.", "The gap of these bands, 0.82 eV, is well under HSE06's, 1.54, so their edges may be other states than the real ones, or have other shapes.", "The magnetic cell is twice as large as the crystal's primitive cell. That folds the bands, so the next band can be the same one, brought from another wavevector."]}, "run_times": {"this_property": ["r²SCAN single point with band energies, 6 runs (24 atoms, 72 k-points, spin-polarised): from 33 s (bands at 27 k-points) to 3.1 min (bands at 250 k-points) on 16 vCPUs, summing to 9.4 min.", "BoltzTraP2, band interpolation and Boltzmann transport (24 atoms, 38 bands, 615 irreducible k-points): 21 s on 4 vCPUs (AMD EPYC).", "Together these used 2.5 vCPU-hours."]}}